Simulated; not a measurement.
{"formula": "LaPdPO", "space_group": "P4/nmm", "property": "band gap", "method": {"name": "HSE06, without phonons or spin–orbit coupling", "program": "dft", "known_error": "In our tests HSE06 closed several narrow gaps, of up to 0.3 eV, and an optical one of 0.75 eV. A zero can also be false where the real crystal has a lower symmetry."}, "notes": ["The calculation keeps the crystal's symmetry, so it could miss a gap that needs orbitals or charges to order, or atoms to pair."], "values": {"band_gap_eV": 0.0}, "structure": {"origin_choice": 2, "cell": {"a": 4.163, "c": 8.285}, "sites": [["La", "2c", 0.25, 0.25, 0.3577], ["Pd", "2a", 0.75, 0.25, 0], ["P", "2c", 0.25, 0.25, 0.8559], ["O", "2b", 0.75, 0.25, 0.5]], "relaxed_in": "r²SCAN", "starting_structure": "a calculated one from the Open Quantum Materials Database"}, "ground_state": {"method": "r²SCAN", "program": "dft", "energy_above_hull_meV_per_atom": 15, "band_gap_eV": 0.0, "magnetic_order": "none"}, "run_times": {"this_property": ["HSE06 single point with band energies (8 atoms, 128 k-points, bands at 4 k-points): 17 s on 16 vCPUs (AMD EPYC).", "HSE06 single point (8 atoms, 128 k-points): 13 s on 16 vCPUs (AMD EPYC).", "Together these used 8.0 vCPU-minutes."]}}